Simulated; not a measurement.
{"fragment": "IrCl", "formula": "IrCl", "covered_by": "I*, 4 in the cell, or 3.9 a nm²", "face": "IrAl(110)", "about": "Part of a network of reactions for the thermal atomic layer deposition of IrAl on itself. The slab was cut from the crystal at rev-vdW-DF2's lattice (a = 3.006 Å), and is 6.5 Å thick, with its lowest 50% of atoms held and Al and Ir outermost. In rev-vdW-DF2 it had the lowest surface energy, by only 1 to 3%, of 8 endings of 5 low-index faces that aren't polar, each in its smallest cell, at chemical potentials midway between those of the film's equilibria with its two neighbouring solids. In rev-vdW-DF2's tests of this slab with Cl, CO and an adatom, a finer k-mesh than the energies' moved an energy of adsorption by up to 0.04 eV (2.2%), a wider cell (where the site was the same) by 0.02 eV (1.0%), and more held layers by 0.08 eV (4.1%), where the percentages are of those energies' mean size.", "method": "Plane-wave PAW DFT in our DFT code. rev-vdW-DF2 made the structures and vibrations, from starts that learned potentials proposed, and r²SCAN+rVV10, optB88-vdW and RPBE are single points on those structures. optB88-vdW is close kin to rev-vdW-DF2, so their agreement shows little. RPBE has no dispersion, so it binds large fragments too weakly, to the slab and to each other. A star marks what is adsorbed. Energies are electronic, with no zero-point energy unless they say so. PET-MAD ran with D3 dispersion. The slab is Al32Ir32, with its lowest 32 atoms held, in a cell of 1.02 nm² by 25 Å, with a dipole correction. Its k-mesh is 2×2 shifted for structures and 3×3 for energies, which are extrapolated from a Gaussian smearing of 0.2 eV. Each energy had a search for lower electronic states. rev-vdW-DF2's also tested for a magnet, and the other methods have spin only where it found one. In a bond or a structure the slab's atoms are marked (s) and the layer's (l), and z is from the slab's highest atom under the layer alone. Atoms count as bonded within 1.22 times the sum of their covalent radii plus 0.1 Å, and hollows of different stacking aren't told apart. Wavenumbers are with the slab held still, so by the reduced mass the stretch of a bond to one of its atoms is too low, by up to about half where that atom is much the lighter. The layer is held still too, so the stretch of a heavy atom's bond to one of its light atoms can be several times too low. The layer's copies are spectators, and whatever the equation names is added to them. Every structure has that same count, which stay whole on the slab but are arranged anew, and its energy is taken against the layer alone, as its own search arranged it, which needn't be the lowest way. What is added can squeeze the spectators into the rest of a small cell, which can cost more than on a wide face at this coverage. Only a metal atom that is added, bare or in a complex, may bond to spectators, and not if one of its ligands is their like. Any other bond to one counts as another species, and so as another step. Whether such a layer would form, or last at a process's temperature, isn't tested here.", "the_layer_alone_in_rev-vdW-DF2": {"copies_by_their_bonds": {"I to 1 Al and 2 Ir": 4}}, "known_errors": ["Against 9 binding energies of H, O and small molecules on Ru, Rh and Ir, derived from measurements, the mean absolute error was 0.33 eV (29% of the mean size) in rev-vdW-DF2, 0.49 (43%) in r²SCAN+rVV10, 0.33 (29%) in optB88-vdW and 0.29 (25%) in RPBE. In rev-vdW-DF2, all of them were too strong. RPBE's error is mostly that of NH₃ and two alkanes, which it binds too weakly or not at all. In rev-vdW-DF2, 7 differences between them of over 0.2 eV (0.61 on average) were 25% off, and 100% had the right sign. So rev-vdW-DF2 missed our pass mark (0.2 eV and 25%, with differences under 50% off and 85% right in sign). Trends between faces are barely tested. No measured case had a halogen, a precursor or a large ligand, or was on Mo or a compound.", "In all 26 whole reactions that were checked against tabulated enthalpies (of metal halides, carbonyls and RuO₄), all four methods put the way from the gaseous precursor to the film too far uphill, by a mean 1.6 to 1.9 eV a molecule (47% to 57% of the mean size). Their spread doesn't show this error, and how it's shared among the steps is unknown.", "That check is of clean faces. Among spectators only two values were checked, water's binding among O on Ru and CO's barrier to burning among O on Rh (with 0.44 of a layer, against the measured 0.5), and the mean absolute error was 0.18 eV (20% of the mean size) in rev-vdW-DF2, 0.33 (37%) in r²SCAN+rVV10, 0.18 (21%) in optB88-vdW and 0.27 (30%) in RPBE. These are too few for a pass.", "A lower arrangement may exist. A fragment that is no step's reactant has seldom had such a start.", "Of 161 random states and tops on covered faces, a search twice as long from another seed found one lower by over 0.1 eV for 29 (18%), by 1.12 eV at most, and only a higher one for 25. It found one for 1 of the 2 that had none.", "In 14 random cases with no spin in the narrower cells, VASP's r²SCAN+rVV10 gave the saddles' heights over their two ends within 0.008 eV of this program's on average (1.0% of their mean size), and 0.04 eV at worst."], "search": "The learned potential PET-MAD relaxed 72 starts, and then 32 changes to the lowest. Another learned potential relaxed the lowest again. DFT relaxed 5 of the proposed structures.", "reaction": "Ir(solid) + HCl(g) → IrCl* + 0.5 H2(g)", "its_energy_eV": {"covered": {"rev-vdW-DF2": 0.44, "r²SCAN+rVV10": 0.43, "optB88-vdW": 0.24, "RPBE": 0.96, "range": "0.72 eV, 139% of their mean size (0.20 eV without RPBE)", "signs": "agree"}, "clean": {"rev-vdW-DF2": 0.13, "r²SCAN+rVV10": 0.11, "optB88-vdW": -0.04, "RPBE": 0.21}}, "rise_from_the_clean_face_eV": {"rev-vdW-DF2": 0.3, "r²SCAN+rVV10": 0.32, "optB88-vdW": 0.28, "RPBE": 0.75, "range": "0.47 eV, 114% of their mean size (0.04 eV without RPBE)", "signs": "agree"}, "in_rev-vdW-DF2": {"bonded": "Ir to 2 Al and 2 Ir; Cl to 1 Ir; Ir to a spectator's I", "bonded_on_the_clean_face": "Ir to 2 Al and 2 Ir", "bonds_to_the_slab_Å": {"Ir1–Al(s)": [2.37, 2.38], "Ir1–Ir(s)": [2.79, 2.84], "Cl2–Ir(s)": [2.5]}, "own_bonds_Å": {"Ir1–Cl2": 2.32}, "bader_charge_e": -1.25, "bader_charges_e": {"Ir1": -0.85, "Cl2": -0.4}, "work_function_eV": {"the_layer_alone": 4.55, "with_it": 4.82}, "wavenumbers_cm-1": "104 118 127 142 175 296", "to_the_nearest_spectators_Å": ["Ir1–I(l) 2.59", "Ir1–I(l) 3.80", "Cl2–I(l) 3.86"], "structure_Å": "Ir1 0.00 0.00 1.73; Cl2 -1.86 1.20 2.43; Al(s) -0.91 -1.34 0.00; Al(s) 1.00 1.34 0.02; Ir(s) -1.71 1.26 -0.07; Ir(s) 1.80 -1.23 -0.10; I(l) 1.91 -1.49 2.65; I(l) 1.02 3.60 2.44; I(l) -5.58 2.16 2.20"}, "run_times": ["a search for a fragment's layers with the learned potential PET-MAD (74 atoms): 1,020 s on 16 vCPUs (AMD EPYC).", "anneals by molecular dynamics, and relaxations with a learned potential, and not DFT (68 atoms): 159 s on one shared H100.", "relaxations with a learned potential, and not DFT, 2 runs (68 to 70 atoms): 1 to 2 s each on one shared H100.", "rev-vdW-DF2 relaxation of a slab in our DFT code, 9 runs (68 to 70 atoms): 50 to 171 s each on 16 vCPUs (AMD EPYC, Intel Xeon).", "rev-vdW-DF2 single point on a slab in our DFT code, with a search for lower electronic states, 4 runs (68 to 70 atoms): 29 to 409 s each on 16 vCPUs (AMD EPYC, Intel Xeon).", "a search for a fragment's poses with the learned potential PET-MAD (66 atoms): 179 s on 16 vCPUs (Intel Xeon).", "a search for a fragment's poses among spectators with the learned potential PET-MAD (70 atoms): 200 s on 16 vCPUs (AMD EPYC).", "r²SCAN+rVV10 single point on a slab in our DFT code, with a search for lower electronic states, 2 runs (68 to 70 atoms): 143 to 225 s each on 16 vCPUs (AMD EPYC, Intel Xeon).", "optB88-vdW single point on a slab in our DFT code, with a search for lower electronic states, 2 runs (68 to 70 atoms): 31 to 70 s each on 16 vCPUs (AMD EPYC, Intel Xeon).", "RPBE single point on a slab in our DFT code, with a search for lower electronic states, 2 runs (68 to 70 atoms): 30 to 52 s each on 16 vCPUs (AMD EPYC, Intel Xeon).", "rev-vdW-DF2 force constants of an adsorbate by finite differences in our DFT code (70 atoms): 300 s on 16 vCPUs (Intel Xeon)."]}